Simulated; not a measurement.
{"formula": "Sr6YMn(BO3)6", "space_group": "P-1", "property": "effective masses", "method": {"name": "r²SCAN+U without spin–orbit coupling or phonons, as the bare bands' conductivity masses, averaged over each edge's carriers at 300 K", "program": "The DFT code and BoltzTraP2 26.3.1"}, "notes": ["A carrier's mass is the harmonic mean over directions.", "The distance to the next band is the least at one k-point, among the states within 0.1 eV of the edge.", "A density-of-states mass is that of one band with both spins which would hold as many carriers.", "The moments are held in their order, which a real crystal may have lost at 300 K. Another order, even of nearly the same energy, can halve or double a heavy mass.", "Values are capped at 50 mₑ. A heavier mass is only rough, and the interpolation's noise can make it far too light.", "These masses can depend strongly on the U, and with the same U two codes differed by a quarter in one of our tests. Real carriers in such a crystal may hop as small polarons, which are left out.", "Coordinates of k are in the reciprocal axes of the conventional cell.", "The remaining notes are on the crystal's structure and ground state.", "In our tests on oxides, the gap in r²SCAN with a U missed measured ones by 0.5 eV on average, and was about as often too wide as too narrow.", "r²SCAN+U can choose the wrong magnetic order, or give one to a crystal that really has none.", "With a U, an order of the d orbitals can distort a crystal far more than it really does."], "caution": "Some of these results are doubtful; see the notes after them.", "structure": {"cell": {"a": 7.629, "b": 7.636, "c": 7.786, "alpha": 104.65, "beta": 105.67, "gamma": 105.36}, "sites": [["Sr", "2i", 0.1648, 0.2639, 0.6536], ["Sr", "2i", 0.2703, 0.6494, 0.1625], ["Sr", "2i", 0.3487, 0.8311, 0.7356], ["Y", "1a", 0, 0, 0], ["Mn", "1h", 0.5, 0.5, 0.5], ["B", "2i", 0.0518, 0.3743, 0.2978], ["B", "2i", 0.2968, 0.0498, 0.3782], ["B", "2i", 0.3793, 0.2985, 0.0398], ["O", "2i", 0.008, 0.819, 0.7219], ["O", "2i", 0.0679, 0.5523, 0.8009], ["O", "2i", 0.183, 0.2779, 0.985], ["O", "2i", 0.2015, 0.9302, 0.4528], ["O", "2i", 0.2345, 0.5003, 0.4315], ["O", "2i", 0.2786, 0.9899, 0.1892], ["O", "2i", 0.4284, 0.2346, 0.4993], ["O", "2i", 0.442, 0.1862, 0.9215], ["O", "2i", 0.4926, 0.5627, 0.7892]], "relaxed_in": "r²SCAN+U (U = 1.7 eV on Mn)", "starting_structure": "a calculated one from the Materials Cloud three-dimensional crystals database, as copied in the data set Massive Atomic Diversity"}, "values": {"electron_mass_mₑ": 40, "electron_masses_by_direction_mₑ": {"along a": 16, "at 5° from the normal to the ac plane": "over 50", "at 15° from the normal to the ab plane": "over 50"}, "electron_density_of_states_mass_mₑ": 10, "effective_density_of_conduction_states_at_300_K_per_cm3": 8.3e+20, "conduction_bottom_at": "Γ", "distance_to_the_next_conduction_band_of_its_spin_eV": 3.4, "distance_to_the_conduction_bottom_of_the_other_spin_eV": 2.03, "hole_mass_mₑ": 16, "hole_masses_by_direction_mₑ": {"at 9° from c": 7.3, "at 17° from the normal to the bc plane": 26, "at 20° from b": "over 50"}, "hole_density_of_states_mass_mₑ": 6.3, "effective_density_of_valence_states_at_300_K_per_cm3": 4e+20, "valence_top_at": "zone-boundary point k = (0, 0, 0.5)", "distance_to_the_next_valence_band_of_its_spin_eV": 0.75, "distance_to_the_valence_top_of_the_other_spin_eV": 0.78}, "ground_state": {"method": "r²SCAN+U", "program": "dft", "energy_above_hull_meV_per_atom": 0, "magnetic_order": "ferromagnetic", "kind_of_order_is_decided_in_this_method": false}, "notes_on_the_results": {"notes": ["The conduction band comes within 0.02 eV of its bottom at the zone-boundary point k = (0, 0, 0.5) too.", "Electrons, whose edge lies at Γ: 15.7 mₑ along a, 120 at 5° from the normal to the ac plane and 440 at 15° from the normal to the ab plane, with a harmonic mean of 40.3. Their band comes within 0.02 eV of that edge at the zone-boundary point k = (0, 0, 0.5), where the gap counts as direct. Their density-of-states mass, that of one band with both spins which would hold as many carriers as all their valleys do, is 10.3 mₑ. At the edge's own wavevector, the next band of its spin lies 3.40 eV higher. Among the states within 0.1 eV of the edge, that vertical distance is no smaller. The other spin's edge lies about 2.03 eV higher.", "Holes, whose edge lies at the zone-boundary point k = (0, 0, 0.5): 7.31 mₑ at 9° from c, 25.5 at 17° from the normal to the bc plane and 69 at 20° from b, with a harmonic mean of 15.7. Their density-of-states mass, that of one band with both spins which would hold as many carriers as all their valleys do, is 6.31 mₑ. At the edge's own wavevector, the next band of its spin lies 0.94 eV lower. Among the states within 0.1 eV of the edge, that vertical distance falls to about 0.75 eV. The other spin's edge lies about 0.78 eV lower.", "The gap of these bands, 1.48 eV, is well under HSE06's, 3.03, but HSE06 can overstate the gaps of such compounds, so either may be the nearer.", "The remaining notes are on the crystal's structure and ground state.", "The crystal's relaxation began in space group R-3 with 32 atoms in the primitive cell, and didn't keep that symmetry.", "The magnetic order is undecided, since the lowest states are too close to rank with confidence. The spins lie 7.6 Å or more apart and hardly couple, so they would be paramagnetic at all but the lowest temperatures.", "The gap depends on the order: in r²SCAN+U and on the same k-points, another state, with opposed spins and no net moment, has a gap that is 0.07 eV wider."], "on_the_method": {"known_error": "We have no test on magnets or on bands as narrow as its electrons' and holes', whose masses depend strongly on the functional and the U, and whose real carriers often hop as small polarons."}}, "run_times": {"this_property": ["r²SCAN+U single point with band energies, 4 runs (32 atoms, 120 k-points, spin-polarised): from 66 s (bands at 115 k-points) to 1.9 min (bands at 320 k-points) on 16 vCPUs (AMD EPYC), summing to 5.9 min.", "BoltzTraP2, band interpolation and Boltzmann transport (32 atoms, 2 bands, 171 irreducible k-points): 2 s on 4 vCPUs (AMD EPYC).", "Together these used 94 vCPU-minutes."]}}